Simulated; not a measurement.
{"formula": "Y5Ir2Ga", "space_group": "I4/mcm", "property": "Bader charges", "method": {"name": "r²SCAN, with Bader's analysis of the density", "program": "our DFT code", "known_error": "In our tests on over 100 crystals, our DFT code's and VASP's mean charges of an element differed by 0.01 e in the median, and by about 0.3 e at most, in perchlorates, where our DFT code's match a calculation with all the electrons."}, "notes": ["Sites are numbered by element in the order of the structure's list, and are given only where an element's atoms differ by 0.05 e or more.", "A Bader charge is not an oxidation state: in a salt it's usually smaller, and in an alloy it also counts how the atoms share the space.", "Our own script averages the atoms' charges, and gives any maximum of the density on a bond between two like atoms of a non-metal or metalloid to those atoms.", "Electrons between the atoms, as in an electride, count as an atom's unless the density has a maximum there.", "The values leave out spin–orbit coupling."], "caution": "The crystal's structure or ground state is in some doubt; see the notes after the results.", "structure": {"cell": {"a": 7.683, "c": 13.311}, "sites": [["Y", "4c", 0, 0, 0], ["Y", "16l", 0.1611, 0.6611, 0.1383], ["Ir", "8h", 0.3612, 0.8612, 0], ["Ga", "4a", 0, 0, 0.25]], "relaxed_in": "r²SCAN", "starting_structure": "a calculated one from the Alexandria database"}, "values": {"mean_charges_e": {"Y": 1.45, "Ir": -2.49, "Ga": -2.23}, "charges_of_unlike_sites_e": {"Y1": 1.51, "Y2": 1.44}, "mean_basin_volumes_Å3": {"Y": 18.2, "Ir": 33.0, "Ga": 38.8}, "electrons_outside_the_atoms_per_formula_unit": 0.06}, "ground_state": {"method": "r²SCAN", "program": "our DFT code", "energy_above_hull_meV_per_atom": 33, "magnetic_order": "ferromagnetic", "kind_of_order_is_decided_in_this_method": false}, "notes_on_the_results": {"notes": ["The density has maxima away from the nuclei, whose 0.06 electrons per formula unit belong to no atom.", "The remaining notes are on the crystal's structure and ground state.", "The magnetic order is undecided, since the lowest states are too close to rank with confidence. DFT often gives a metal weak moments that the real one lacks, so this one's may not be real."]}, "run_times": {"this_property": ["Our DFT code, r²SCAN single point with Bader charges (16 atoms, 245 k-points, spin-polarised): 33 s on 16 vCPUs (AMD EPYC)."]}}